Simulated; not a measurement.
{"defect": "interstitial N", "place": "2.0 Å from the electrode's outer plane at interface 1", "stack": "amorphous SiO₂ between TaN(001) electrodes with 4.0 more O per nm²", "series": ["Interstitial N, in a stack of amorphous SiO₂ between TaN(001) electrodes with 4.0 more O per nm², by its depth", "Interstitials at interface 1, in a stack of amorphous SiO₂ between TaN(001) electrodes with 4.0 more O per nm², by the element", "Interstitial N at the interface, for amorphous SiO₂ between electrodes, by the electrode"], "model": "The clean cell has 281 atoms and an area of 126 Å², with sides of 11.2 and 11.2 Å. It repeats the electrode and the oxide with no vacuum, so it's a shorted capacitor with two interfaces, whose outer planes of metal are 19.9 Å apart. The electrode is 5 atomic planes of stoichiometric rock-salt TaN(001). It has r²SCAN's lattice. The oxide has 5 O atoms beyond its formula for each interface. The learned potential PET-MAD melted the oxide and cooled it over 19 ps to its bulk's density, with springs that kept the electrode whole, the silica fully bonded and the layers from mixing. r²SCAN took the lowest of 3 such stacks, tried 28 local disturbances on it (none of the last round lowered it by over 0.06 eV), and relaxed its atoms and period. It is one model, and a real interface has many structures. A barrier comes from a straight line through the oxide's inner potentials, extended towards the metal, though in a glass they can bend. ", "method": "Plane-wave PAW DFT, with waves that fade out about a cutoff of 510 eV and end at 561, a shifted 2×2×1 k-mesh and 0.2 eV of Gaussian smearing, extrapolated to none. The meta-GGA r²SCAN relaxed all the atoms. The screened hybrid HSE06, the meta-GGA LAK and the GGA PBEsol are single points on its structures. Each functional's last run had a search for lower electronic states, and a free spin unless a note says otherwise. A hybrid gives the oxide the widest gap of these, and is the least suited to the metal. The learned potential PET-MAD tried it in 14 voids of this region, and relaxed 28 more starts around the best. r²SCAN relaxed 3 of the resulting forms. Before r²SCAN's lowest form was chosen, another learned potential relaxed 64 distortions of the best so far, and r²SCAN relaxed 2 of the new forms that it gave. The lattice is the clean stack's. Every formation energy includes r²SCAN's step to a 4×4×1 mesh, which is −0.09 eV. The oxide's band edges are its bulk's in the same functional, lined up by the potential at its inner atoms. A glass's lie in the tails of its bands. The cell is neutral, so any charge on the defect comes from the electrodes, whose Fermi level sets it. Every value is for this cell's 8.0 × 10¹³ defects per cm², with no correction to a lone defect. Inside the oxide that density favours smaller charges, lowers a positive defect's levels and raises a negative one's. No value has vibrations or temperature.", "known_errors": "Against 10 measured barriers for electrons, in stacks with stoichiometric interfaces, HSE06 was 1.34 eV off on average (42% of their size), mostly too low. That failed our check, as it did no better between like cases than predicting no change. Against 8 measured barriers for electrons, in stacks with oxidised interfaces, HSE06 was 0.80 eV off on average (25% of their size), mostly too low. That failed our check, as it did no better between like cases than predicting no change. A defect's shift of the barrier had the measured sign in 9 of 9 cases in HSE06, as a median over sites, though 7 of those medians were under 0.1 eV. No formation energy or size of a shift was checked. Where this model's barriers differ from a real gate's, a defect inside the oxide can take another charge there, and its energy differs by about its charge times that. In r²SCAN, doubling the cell's area (at one k-point) lowered the formation energies of charged defects inside the oxide by 0.07 to 0.21 eV in HfO₂ (four cases, averaging 3.5% of their mean size) and by 0.4 to 0.5 eV in SiO₂ (three, 23%). It moved two in amorphous Al₂O₃ by −0.1 and +0.7 eV, the second of which had rebuilt the small cell's glass, and two at an interface by up to 0.06 eV. A harder search, from other random starts, agreed within 0.02 eV in 22 of 23 sampled cases, and lowered one O vacancy in a glass by 1.4 eV (23%). Both used only PET-MAD. Further starts from another learned potential lowered 5 of 50 cases by over 0.1 eV, by a median of 0.4 eV (19%) and up to 4.8, and the method says whether this case had those. No search annealed, so a lower form can still be missed, above all in a glass.", "notes": ["In r²SCAN the bonding also changed over 5 Å from the defect (Ta117–O272), which is particular to this model, and the bands' shifts include that dipole.", "The barrier's shift is this form's, and not the defect's in general. In r²SCAN another form, in which no atom has left its site, is 0.68 eV higher, and at this cell's density shifts it by +0.58 eV instead of +0.33.", "The defect's forces on r²SCAN's structure reach 0.6 eV/Å in PBEsol, so a relaxation of its own would lower that energy."], "conventions": "A formation energy exchanges atoms with N₂ molecules. Edges and peaks count from the Fermi level, and the near atoms' places from the defect, with z rising through the oxide from interface 1 to 2. The barrier runs from the Fermi level to the oxide's conduction edge. The bands' shift fades towards a far electrode because the two are shorted. The barrier's shift follows that of the bands back to the nearer interface, and a positive one raises the electrode's effective work function. A peak is one in the density of Kohn–Sham states on the oxide's atoms near the defect, between −5 and +2.8 eV, and isn't a charge transition level. An orbital of both spins that lay wholly on those atoms would count as two states.", "formation_energy_eV": {"HSE06": -0.03, "LAK": -0.69, "r²SCAN": -0.51, "PBEsol": -0.25}, "electron_barrier_of_the_clean_interface_eV": {"HSE06": 3.34, "LAK": 2.73, "r²SCAN": 3.01, "PBEsol": 2.63}, "shift_of_that_barrier_eV": {"HSE06": 0.34, "LAK": 0.34, "r²SCAN": 0.33, "PBEsol": 0.3}, "agreement_of_the_functionals": {"formation_energy": "within 0.05 eV of zero in some, with a spread of 0.66 eV, or 178% of its mean size", "shift_of_the_barrier": "the same sign in all, with a spread of 0.04 eV, or 12% of its mean size"}, "relaxed_structure": {"r²SCAN": {"bonds_angstrom": {"N282": {"Si161": 1.69, "Ta128": 1.78}}, "new_bonds_between_host_atoms_angstrom": {"Ta124–O219": 1.92}, "broken_bonds_angstrom": {"Ta117–O272": 3.11, "Si161–O219": 3.22}, "largest_move_of_a_host_atom_angstrom": {"within 5 Å": 1.64, "beyond": 0.6}, "near_atoms_angstrom": {"N282": [0.0, 0.0, 0.0], "Si161": [-1.24, 0.71, 0.9], "Ta128": [0.19, -0.11, -1.77], "O219": [1.52, 2.18, 0.16], "O248": [-2.12, -0.49, 1.56], "O192": [-2.19, 1.55, -0.14], "O136": [-0.84, 1.76, 2.08], "N127": [-1.94, -0.46, -2.21], "N121": [-0.23, 2.07, -2.17], "O199": [-1.74, -2.5, -0.16], "O138": [0.89, -2.33, 1.75], "O274": [2.68, -0.22, 1.61], "N120": [2.32, 0.34, -2.11], "N108": [0.61, -2.24, -2.17], "Si253": [2.37, -1.77, 1.32], "O218": [2.62, -1.94, -0.25], "Si238": [-2.82, -1.73, 0.8]}}}, "other_minima_without_the_electronic_search": {"r²SCAN": [{"eV_higher": 0.14, "bonded_to": "one Si and one Ta"}, {"eV_higher": 0.68, "bonded_to": "one Si and one Ta"}, {"eV_higher": 1.29, "bonded_to": "one Si and one Ta"}, {"eV_higher": 2.41, "bonded_to": "one O, one Si and one Ta"}]}, "electrons": {"HSE06": {"oxide_edges_nearest_the_defect_in_the_clean_stack_eV": {"valence": -4.13, "conduction": 3.34}, "those_edges_as_the_layer_of_defects_shifts_them_eV": {"valence": -3.95, "conduction": 3.52}, "peaks_that_it_adds_in_that_gap": [{"eV": -3.16, "state": "filled", "states_on_the_near_atoms": 2.6, "mostly_on": ["N282"]}], "bader_electrons_gained_by_the_electrode": -1.21, "bader_charges": {"N282": -1.62, "Si161": 3.29, "Ta128": 2.42}, "their_changes_from_the_clean_stack": {"Si161": -0.03, "Ta128": 0.66}, "spin_on_the_near_atoms_muB": 0.0, "shift_of_the_oxide's_bands_eV_by_distance_from_that_interface": {"4 Å": 0.19, "8 Å": 0.22, "10 Å": 0.17, "13 Å": 0.1, "16 Å": 0.05}}, "LAK": {"oxide_edges_nearest_the_defect_in_the_clean_stack_eV": {"valence": -3.49, "conduction": 2.73}, "those_edges_as_the_layer_of_defects_shifts_them_eV": {"valence": -3.31, "conduction": 2.91}, "peaks_that_it_adds_in_that_gap": [{"eV": -2.73, "state": "filled", "states_on_the_near_atoms": 2.7, "mostly_on": ["N282"]}], "bader_electrons_gained_by_the_electrode": -1.21, "bader_charges": {"N282": -1.66, "Si161": 3.34, "Ta128": 2.48}, "their_changes_from_the_clean_stack": {"Si161": -0.03, "Ta128": 0.69}, "spin_on_the_near_atoms_muB": 0.0, "shift_of_the_oxide's_bands_eV_by_distance_from_that_interface": {"4 Å": 0.19, "8 Å": 0.23, "10 Å": 0.17, "13 Å": 0.1, "16 Å": 0.05}}, "r²SCAN": {"oxide_edges_nearest_the_defect_in_the_clean_stack_eV": {"valence": -3.36, "conduction": 3.01}, "those_edges_as_the_layer_of_defects_shifts_them_eV": {"valence": -3.18, "conduction": 3.18}, "peaks_that_it_adds_in_that_gap": [{"eV": -2.62, "state": "filled", "states_on_the_near_atoms": 2.7, "mostly_on": ["N282", "O219"]}], "bader_electrons_gained_by_the_electrode": -1.17, "bader_charges": {"N282": -1.62, "Si161": 3.31, "Ta128": 2.38}, "their_changes_from_the_clean_stack": {"Si161": -0.03, "Ta128": 0.65}, "spin_on_the_near_atoms_muB": 0.0, "shift_of_the_oxide's_bands_eV_by_distance_from_that_interface": {"4 Å": 0.18, "8 Å": 0.22, "10 Å": 0.16, "13 Å": 0.1, "16 Å": 0.05}}, "PBEsol": {"oxide_edges_nearest_the_defect_in_the_clean_stack_eV": {"valence": -3.0, "conduction": 2.63}, "those_edges_as_the_layer_of_defects_shifts_them_eV": {"valence": -2.84, "conduction": 2.79}, "peaks_that_it_adds_in_that_gap": [{"eV": -2.4, "state": "filled", "states_on_the_near_atoms": 2.8, "mostly_on": ["N282", "O219"]}, {"eV": 2.67, "state": "empty", "states_on_the_near_atoms": 0.5, "mostly_on": ["N282", "O219", "Si161"]}], "bader_electrons_gained_by_the_electrode": -1.1, "bader_charges": {"N282": -1.55, "Si161": 3.21, "Ta128": 2.25}, "their_changes_from_the_clean_stack": {"Si161": -0.04, "Ta128": 0.59}, "spin_on_the_near_atoms_muB": 0.0, "shift_of_the_oxide's_bands_eV_by_distance_from_that_interface": {"4 Å": 0.16, "8 Å": 0.2, "10 Å": 0.15, "13 Å": 0.09, "16 Å": 0.04}}}, "run_times": ["survey of an interstitial's places with the learned potential PET-MAD (282 atoms): 212 s on 16 vCPUs (AMD EPYC).", "search of the defect's forms with the learned potential PET-MAD (282 atoms): 362 s on 16 vCPUs (Intel Xeon).", "relaxation with r²SCAN, 7 runs (281 to 282 atoms): 135 to 1,736 s each on 16 vCPUs (AMD EPYC, AMD EPYC 9755, Intel Xeon, Intel Xeon 6975P-C).", "single point with r²SCAN, 4 runs (281 to 282 atoms): 427 to 1,772 s each on 32 vCPUs (AMD EPYC, AMD EPYC 9755, Intel Xeon).", "relaxations with a learned potential, and not DFT (282 atoms): 14 s on one shared H100.", "single point with HSE06 (281 atoms): 192 s on one H200.", "single point with HSE06 (282 atoms): 276 s on one H100.", "single point with LAK, 2 runs (281 to 282 atoms): 858 to 3,289 s each on 32 vCPUs (AMD EPYC, Intel Xeon).", "single point with PBEsol, 2 runs (281 to 282 atoms): 390 to 1,272 s each on 32 vCPUs (AMD EPYC, AMD EPYC 9755)."]}